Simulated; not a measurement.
{"formula": "Rb2CoCl4", "space_group": "Pnma", "property": "magnetic ordering temperature, exchange couplings and magnons", "method": {"name": "r²SCAN+U+rVV10 (U = 2.3 eV on Co) fit to collinear orders' energies, with a classical Monte Carlo", "program": "The DFT code and UppASD 6.0.2", "known_error": "On oxides and fluorides with a U it was mostly too low, and came within a quarter of the measured ordering temperature for 7 of 9 in our first test but only 1 of 11 in a second, where it gave 0.1 to 2 times the measured one, and it was far too high for a ferromagnetic iodide."}, "notes": ["These values belong to the calculated collinear order, which may well not be the real one, and another order would have others.", "The couplings are from the energies of collinear orders, with the relaxed crystal held. 15 runs were made, in cells of up to 56 atoms. The k-meshes have 8 to 12 points.", "The model leaves out anisotropy, which can hold a collinear order against a small gain.", "The Curie–Weiss temperature is much rougher than an ordering temperature, and can have the wrong sign where couplings compete.", "A coupling's neighbours are the number of such pairs that an atom of its first site has, on average.", "With the same couplings, quantum spins S would have mean-field and Curie–Weiss temperatures (S + 1)/S times as large as these classical ones.", "With a U the couplings and magnons may still be too strong. Classical spins order too low, which can hide that in the temperature.", "The remaining notes are on the crystal's structure and ground state.", "In our tests on five chlorides and bromides, the gap in r²SCAN with a U was up to 1.5 eV too narrow.", "r²SCAN+U+rVV10 can choose the wrong magnetic order, or give one to a crystal that really has none."], "caution": "Some of these results are doubtful; see the notes after them.", "values": {"curie_temperature_K": null, "mean_field_temperature_K": null, "curie_weiss_temperature_K": -4.9, "model_keeps_the_order": false, "magnon_bandwidth_meV": null, "mean_spins_with_what_they_induce_μB": {"Co": 3.0}, "chief_couplings": [{"pair": "Co–Co", "distance_Å": 5.79, "neighbours": 2, "spins": "half opposed", "J_meV": -0.01}, {"pair": "Co–Co", "distance_Å": 6.36, "neighbours": 2, "spins": "half opposed", "J_meV": 0.01}, {"pair": "Co–Co", "distance_Å": 6.48, "neighbours": 2, "spins": "half opposed", "J_meV": -0.19}, {"pair": "Co–Co", "distance_Å": 7.09, "neighbours": 2, "spins": "parallel", "J_meV": -0.38}, {"pair": "Co–Co", "distance_Å": 7.21, "neighbours": 4, "spins": "half opposed", "J_meV": -0.04}, {"pair": "Co–Co", "distance_Å": 9.25, "neighbours": 2, "spins": "parallel", "J_meV": 0.0}, {"pair": "Co–Co", "distance_Å": 9.37, "neighbours": 2, "spins": "half opposed", "J_meV": 0.0}]}, "structure": {"cell": {"a": 9.251, "b": 7.089, "c": 12.514}, "sites": [["Rb", "4c", 0.0189, 0.25, 0.1742], ["Rb", "4c", 0.3724, 0.25, 0.9129], ["Co", "4c", 0.2746, 0.25, 0.5754], ["Cl", "4c", 0.0184, 0.25, 0.9086], ["Cl", "4c", 0.1839, 0.25, 0.4068], ["Cl", "8d", 0.1767, 0.5064, 0.6538]], "relaxed_in": "r²SCAN+U+rVV10 (U = 2.3 eV on Co)", "starting_structure": "a calculated one from the Materials Project"}, "ground_state": {"method": "r²SCAN+U+rVV10", "program": "dft", "energy_above_hull_meV_per_atom": 1, "magnetic_order": "ferrimagnetic", "kind_of_order_is_decided_in_this_method": false}, "notes_on_the_results": {"notes": ["They are fitted to E = −Σ J e·e over pairs of unit vectors, so a positive J favours parallel spins. There are 7 couplings, out to 9.4 Å, which take in those of longer bonds. The fit misses the energies by 0.00 meV per spin, where those energies span 1.0 meV per spin. One of the orders lies 0.76 meV per spin below the calculated order.", "All of one atom's couplings add up to: Co −0.74 meV. In such a sum each counts as positive where it favours this order. In the model, parallel spins lie 0.26 meV per spin above this order, with the structure held.", "Cooled in UppASD, the model ends in a spiral or canted state, 0.80 meV per spin below this order. In that state the Co–Co pairs at 6.48 Å that are parallel in this order have a mean cosine of −0.17, and the Co–Co pairs at 7.09 Å that are parallel in this order have a mean cosine of −0.94.", "In a classical Monte Carlo (UppASD) the cooled state orders at 1.2 K, against 3.2 K in mean field. Since that state isn't the collinear order that was calculated, neither of its temperatures is given as a value. In a ferrimagnet the Curie–Weiss temperature describes only the susceptibility far above the transition, and says little about the transition itself.", "The remaining notes are on the crystal's structure and ground state.", "The crystal's relaxation began in space group Pna2_1 with 28 atoms in the primitive cell, and ended within 0.03 Å of the higher symmetry of space group Pnma.", "The magnetic order is undecided, since the lowest states are too close to rank with confidence.", "The gap depends on the order: in r²SCAN+U+rVV10 and on the same k-points, another state, with opposed spins and no net moment, has a gap that is 0.07 eV wider."]}, "run_times": {"this_property": ["r²SCAN+U+rVV10 single point, 15 runs (spin-polarised): from 16 s (28 atoms, 12 k-points) to 39 s (56 atoms, 8 k-points) on 16 vCPUs (AMD EPYC), summing to 7.0 min.", "UppASD, classical Heisenberg Monte Carlo temperature scan with the model's ground state (4 spins and 32 couplings per cell, supercells of some thousands of spins): 57 s on 16 vCPUs (AMD EPYC).", "Together these used 2.1 vCPU-hours."]}}